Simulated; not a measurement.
{"formula": "Li2In2SiS6", "space_group": "Cc", "property": "Bader charges", "method": {"name": "r²SCAN, with Bader's analysis of the density", "program": "our DFT code", "known_error": "In our tests on over 100 crystals, our DFT code's and VASP's mean charges of an element differed by 0.01 e in the median, and by about 0.3 e at most, in perchlorates, where our DFT code's match a calculation with all the electrons."}, "notes": ["Sites are numbered by element in the order of the structure's list, and are given only where an element's atoms differ by 0.05 e or more.", "A Bader charge is not an oxidation state: in a salt it's usually smaller, and in an alloy it also counts how the atoms share the space.", "Our own script averages the atoms' charges, and gives any maximum of the density on a bond between two like atoms of a non-metal or metalloid to those atoms.", "The remaining notes are on the crystal's structure and ground state.", "The gap in r²SCAN is typically 20 to 30% too narrow, by our tests."], "structure": {"cell": {"a": 12.17, "b": 7.077, "c": 12.15, "beta": 110.04}, "sites": [["Li", "4a", 0, 0.101, 0], ["Li", "4a", 0.2082, 0.2937, 0.6599], ["In", "4a", 0.0218, 0.4022, 0.3093], ["In", "4a", 0.344, 0.0694, 0.0046], ["Si", "4a", 0.2741, 0.2322, 0.2483], ["S", "4a", 0.0159, 0.2545, 0.4916], ["S", "4a", 0.2007, 0.2563, 0.0638], ["S", "4a", 0.2065, 0.0142, 0.7998], ["S", "4a", 0.2259, 0.4768, 0.3226], ["S", "4a", 0.3953, 0.2293, 0.6189], ["S", "4a", 0.4587, 0.2428, 0.3046]], "relaxed_in": "r²SCAN", "starting_structure": "a measured one from the Crystallography Open Database"}, "values": {"mean_charges_e": {"Li": 0.9, "In": 1.37, "Si": 2.73, "S": -1.21}, "charges_of_unlike_sites_e": {"S1": -1.08, "S2": -1.27, "S3": -1.28, "S4": -1.27, "S5": -1.08, "S6": -1.29}, "mean_basin_volumes_Å3": {"Li": 4.0, "In": 17.9, "Si": 5.3, "S": 32.8}}, "ground_state": {"method": "r²SCAN", "program": "our DFT code", "energy_above_hull_meV_per_atom": 0, "magnetic_order": "none"}, "run_times": {"this_property": ["Our DFT code, r²SCAN single point with Bader charges (22 atoms, 81 k-points): 19 s on 16 vCPUs (AMD EPYC)."]}}